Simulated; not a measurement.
{"formula": "Mn2O(PO4)", "space_group": "Pnnm", "property": "band gap", "method": {"name": "HSE06, without phonons or spin–orbit coupling", "program": "dft", "known_error": "In our tests on 44 magnetic insulators of 3d metals, HSE06 missed the measured gap, mostly an edge of absorption, by 0.7 eV on average, and was usually too wide."}, "notes": ["Coordinates of k are in the reciprocal axes of the conventional cell.", "The remaining notes are on the crystal's structure and ground state.", "r²SCAN+U can choose the wrong magnetic order, or give one to a crystal that really has none."], "caution": "The crystal's structure or ground state is in some doubt; see the notes after the results.", "structure": {"cell": {"a": 8.427, "b": 8.463, "c": 5.886}, "sites": [["Mn", "4e", 0, 0, 0.2374], ["Mn", "4g", 0.3525, 0.1302, 0], ["P", "4g", 0.2714, 0.755, 0], ["O", "4g", 0.1192, 0.0818, 0], ["O", "4g", 0.3686, 0.593, 0], ["O", "4g", 0.3988, 0.8845, 0], ["O", "8h", 0.1679, 0.7669, 0.2124]], "relaxed_in": "r²SCAN+U (U = 1.7 eV on Mn)", "starting_structure": "a calculated one from the Alexandria database"}, "values": {"band_gap_eV": 1.78, "gap_type": "direct", "valence_top_at": "zone-boundary point k = (0, 0, 0.5)", "conduction_bottom_at": "zone-boundary point k = (0, 0, 0.5)", "least_direct_gap_eV": 1.78, "sizes_of_the_largest_moments_within_atomic_spheres_μB": {"Mn": 4.05}}, "ground_state": {"method": "r²SCAN+U", "program": "dft", "energy_above_hull_meV_per_atom": 6, "band_gap_eV": 0.85, "magnetic_order": "antiferromagnetic", "kind_of_order_is_decided_in_this_method": false}, "notes_on_the_results": {"notes": ["The valence bands are as high at the zone-boundary point k = (0, 0.5, 0.5), to within 0.01 eV.", "The remaining notes are on the crystal's structure and ground state.", "In its magnetic order, a distortion shifts atoms by up to 0.04 Å, which is averaged out in the structure that is given."]}, "run_times": {"this_property": ["HSE06 single point (32 atoms, 16 k-points, spin-polarised): 76 s on 16 vCPUs (Intel Xeon)."]}}